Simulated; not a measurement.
{"formula": "LaNiPdSnSb", "space_group": "P4/nmm", "property": "plasma frequency and Fermi velocity", "method": {"name": "r²SCAN", "program": "The DFT code and BoltzTraP2 26.3.1", "known_error": "In our tests on 28 metals, its plasma frequencies missed the measured ones by 13% in the median and were mostly too high, most of all in the magnets Fe and FeSn, at 1.7 and 2.6 times the measured."}, "notes": ["BoltzTraP2 interpolated the bands from 616 irreducible k-points. The sums over the Fermi surface are at 300 K, without spin–orbit coupling. The plasma frequency is Drude's, unscreened. All electrons are taken to have one mean free path λ, which isn't calculated. Correlations that make electrons heavier are left out."], "values": {"plasma_frequency_eV": 4.34, "rms_fermi_velocity_1e5_m_per_s": 6.22, "resistivity_times_mean_free_path_1e-16_ohm_m2": 17.0, "lowest_plasma_frequency_eV": 3.83, "highest_plasma_frequency_eV": 4.58, "resistivity_times_mean_free_path_along_best_axis_1e-16_ohm_m2": 15.0, "resistivity_times_mean_free_path_along_worst_axis_1e-16_ohm_m2": 23.0}, "structure": {"origin_choice": 2, "cell": {"a": 4.45, "c": 10.837}, "sites": [["La", "2c", 0.25, 0.25, 0.2285], ["Ni", "2a", 0.75, 0.25, 0], ["Pd", "2c", 0.25, 0.25, 0.6416], ["Sn", "2b", 0.75, 0.25, 0.5], ["Sb", "2c", 0.25, 0.25, 0.8851]], "relaxed_in": "r²SCAN", "starting_structure": "a calculated one from the Open Quantum Materials Database"}, "ground_state": {"method": "r²SCAN", "program": "dft", "energy_above_hull_meV_per_atom": 21, "magnetic_order": "none"}, "notes_on_the_results": {"notes": ["The plasma frequency is 4.58 eV in the ab plane and 3.83 along c, with a root mean square of 4.34. On their own k-mesh, these sums have 0.40 states per eV and atom at the Fermi level.", "The resistivity times λ is 15.0 × 10⁻¹⁶ Ω m² in the ab plane and 23.0 along c, with a harmonic mean of 17.0."]}, "run_times": {"this_property": ["r²SCAN single point with band energies (10 atoms, 200 k-points, bands at 50 k-points): 23 s on 4 vCPUs (AMD EPYC).", "r²SCAN single point with band energies, 6 runs (10 atoms, 200 k-points): from 10 s (bands at 105 k-points) to 27 s (bands at 616 k-points) on 16 vCPUs (AMD EPYC), summing to 1.9 min.", "BoltzTraP2, band interpolation and Boltzmann transport, 4 runs (10 atoms, 6 bands): from 6 s (50 irreducible k-points) to 7 s (616 irreducible k-points) on 4 vCPUs (AMD EPYC), summing to 26 s.", "Together these used 33 vCPU-minutes."]}}